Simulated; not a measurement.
{"formula": "Mg4VRh5", "space_group": "P4/mmm", "property": "magnetic ordering temperature, exchange couplings and magnons", "method": {"name": "r²SCAN linear response, with a classical Monte Carlo", "program": "The DFT code and UppASD 6.0.2"}, "notes": ["The spins are turned slightly, with all the electrons free to relax, and the energy is mapped on E = −Σ J e·e over pairs of unit vectors, so a positive J favours parallel spins.", "The Curie–Weiss temperature is much rougher than an ordering temperature, and can have the wrong sign where couplings compete.", "A coupling's neighbours are the number of such pairs that an atom of its first site has, on average.", "The remaining notes are on the crystal's structure and ground state.", "r²SCAN can give a metal moments that are too large, or that the real one lacks, and can choose the wrong order."], "caution": "Some of these results are doubtful; see the notes after them.", "values": {"curie_temperature_K": 63, "mean_field_temperature_K": 84, "curie_weiss_temperature_K": 84, "model_keeps_the_order": true, "magnon_bandwidth_meV": 106, "mean_spins_with_what_they_induce_μB": {"V": 0.55}, "chief_couplings": [{"pair": "V–V", "distance_Å": 3.06, "neighbours": 4, "J_meV": 1.75}, {"pair": "V–V", "distance_Å": 4.33, "neighbours": 4, "J_meV": 1.95}, {"pair": "V–V", "distance_Å": 6.12, "neighbours": 4, "J_meV": 1.45}, {"pair": "V–V", "distance_Å": 6.84, "neighbours": 8, "J_meV": 0.22}, {"pair": "V–V", "distance_Å": 8.66, "neighbours": 4, "J_meV": -0.25}, {"pair": "V–V", "distance_Å": 9.68, "neighbours": 8, "J_meV": 0.1}, {"pair": "V–V", "distance_Å": 15.47, "neighbours": 2, "J_meV": 0.15}, {"pair": "V–V", "distance_Å": 16.06, "neighbours": 8, "J_meV": 0.07}]}, "structure": {"cell": {"a": 3.06, "c": 15.469}, "sites": [["Mg", "2g", 0, 0, 0.2016], ["Mg", "2g", 0, 0, 0.3999], ["V", "1a", 0, 0, 0], ["Rh", "1d", 0.5, 0.5, 0.5], ["Rh", "2h", 0.5, 0.5, 0.0911], ["Rh", "2h", 0.5, 0.5, 0.2987]], "relaxed_in": "r²SCAN", "starting_structure": "a calculated one from the Alexandria database"}, "ground_state": {"method": "r²SCAN", "program": "dft", "energy_above_hull_meV_per_atom": 43, "magnetic_order": "ferromagnetic", "kind_of_order_is_decided_in_this_method": false}, "notes_on_the_results": {"notes": ["In this calculation it is a metal.", "All of one atom's couplings add up to: V +21.8 meV. The model fades them out between 12 and 24 Å, and each sum is of the faded ones, though the chief couplings are given whole.", "In the model this order is stable against every small turn, so no spiral, canting or other order lies lower.", "Moments this small change their size as they turn, which the model leaves out, so the temperatures may be wrong by a factor of two or more.", "The magnons are from linear spin-wave theory without anisotropy, and the stiffness D of ħω = Dq² is 330 meV Å². That is an exchange stiffness A of 0.50 pJ/m. But the long waves depend too much on distant couplings for that to be given as a value. The higher magnons would be broadened by the electrons' spin flips. The model holds these small moments at a fixed size, so its magnons may be far off.", "The response is on a k-mesh of 648 points, with a smearing of 0.1 eV.", "A metal's distant couplings converge slowly. In our test on 142 metals of up to 16 atoms, by the force theorem, a k-mesh 1.5 times as fine, with the couplings faded out by 36 Å, changed the mean-field temperature by a median 1%. It changed those stiffnesses and magnon speeds that we would give as values by a median 3%, and one in ten by over 14%, and it reversed the order's stability against small turns in 9 of the metals.", "The remaining notes are on the crystal's structure and ground state.", "The magnetic order is undecided, since the lowest states are too close to rank with confidence."]}, "run_times": {"this_property": ["r²SCAN single point (10 atoms, 98 k-points, spin-polarised, light settings): 7 s on 4 vCPUs (AMD EPYC).", "r²SCAN single point with exchange couplings (10 atoms, 648 k-points, spin-polarised): 8.0 min on 8 vCPUs (Intel Xeon).", "UppASD, classical Heisenberg Monte Carlo temperature scan with the model's ground state and spin waves (1 spin and 205 couplings per cell, supercells of some thousands of spins): 3.9 min on 2 vCPUs (AMD EPYC).", "Together these used 72 vCPU-minutes."]}}